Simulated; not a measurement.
{"formula": "Cs2NaLaCl6", "space_group": "C2/m", "property": "relaxed structure and formation energy", "method": {"name": "r²SCAN+rVV10", "program": "dft"}, "notes": ["A learned potential took the relaxation's first steps, and DFT finished it. No distortion of lower symmetry was looked for, except any that an order of spins or orbitals brings, so the crystal may be unstable against one.", "The hull is built from a list of measured and predicted phases of these elements, in the same method. Most of those were relaxed by a learned potential and then loosely by DFT, which in a few left the potential's cell as it was.", "A label such as Cl1 counts that element's sites, in the structure's order.", "The formation energy is relative to bcc Cs, bcc Na, double hcp La and Cl₂ molecules.", "The gap of a halide in r²SCAN+rVV10 is typically 25 to 35% too narrow, by our tests."], "structure": {"cell": {"a": 13.335, "b": 7.65, "c": 7.784, "beta": 125.64}, "sites": [["Cs", "4i", 0.2517, 0, 0.7534], ["Na", "2a", 0, 0, 0], ["La", "2d", 0, 0.5, 0.5], ["Cl", "4i", 0.2476, 0, 0.2964], ["Cl", "8j", 0.0252, 0.2472, 0.7764]], "relaxed_in": "r²SCAN+rVV10", "before_relaxation": {"source": "a calculated one from the Alexandria database", "space_group": "C2/m", "cell": {"a": 13.642, "b": 7.848, "c": 7.941, "beta": 125.54}, "sites": [["Cs", "4i", 0.2512, 0, 0.755], ["Na", "2a", 0, 0, 0], ["La", "2d", 0, 0.5, 0.5], ["Cl", "4i", 0.252, 0, 0.3036], ["Cl", "8j", 0.0269, 0.2512, 0.774]]}}, "values": {"formation_energy_eV_per_atom": -2.531, "energy_above_hull_meV_per_atom": 16, "cohesive_energy_eV_per_atom": 4.01, "band_gap_eV": 5.38, "gap_is_direct": true, "least_direct_gap_eV": 5.38, "density_g_per_cm3": 3.3, "volume_Å3_per_atom": 32.27, "magnetic_order": "none", "dimensions_of_bonding": 3, "is_polar": false, "nearest_neighbours_Å": {"Na–Cl": 2.71, "La–Cl": 2.76, "Cs–Cl": 3.53}, "neighbours": {"Cs": "12 Cl at 3.53 to 4.26 Å [CsCl₁₂ cuboctahedron]", "Na": "6 Cl (2 at 2.71 and 4 at 2.72 Å) [NaCl₆ octahedron]", "La": "6 Cl at 2.76 Å [LaCl₆ octahedron]", "Cl1": "1 Na at 2.71 Å, 1 La at 2.76 Å and 4 Cs (1 at 3.53, 2 at 3.85 and 1 at 4.26 Å)", "Cl2": "1 Na at 2.72 Å, 1 La at 2.76 Å and 4 Cs at 3.65 to 4.06 Å"}, "lowest_mixture_of_other_formulas": [{"formula": "Cs2LaCl5", "space_group": "Pnma", "share_of_atoms": 0.8, "formation_energy_eV_per_atom": -2.646, "structure_is_from": "the Materials Project"}, {"formula": "NaCl", "space_group": "Fm-3m", "share_of_atoms": 0.2, "formation_energy_eV_per_atom": -2.147, "structure_is_from": "the Materials Project"}], "energy_above_that_mixture_meV_per_atom": 16}, "measured": ["Measured on Cs2NaLaCl6 (elpasolite, Fm-3m): density 3.26 g/cm³ (single crystal, Ce-doped).", "Measured on Cs2NaLaCl6 (ideal cryolite (elpasolite), cubic, Fm-3m): formation enthalpy -2391 kJ/mol (single crystal, 298 K, solution calorimetry with thermochemical cycle)."], "notes_on_the_results": {"notes": ["Through its 6 Cl, Na shares corners with 6 La. Through its 6 Cl, La shares corners with 6 Na. That count leaves out Cs.", "Another structure of this formula, one from the Materials Project in space group Fm-3m, lies 2 meV per atom above the crystal, which counts as a tie, and has nearly the same volume.", "No moments survive from a start with parallel spins.", "The band gap is direct, at Γ. The valence bands are as high at the zone-boundary point k = (1, 0, 0), to within 0.01 eV. Here k is in the reciprocal axes of the conventional cell."], "on_the_method": {"known_error": "On compounds with a large volume per atom in our tests, it missed measured formation enthalpies by 0.06 eV per atom and volumes by 1.7% on average. Its competing phases and elements may have used any of our builds. Put on one zero, their energies agreed within 0.13 meV per atom in nine of ten, but about one magnetic run in fifty ended in another state."}}, "run_times": {"relaxation_and_ground_state": ["The learned potential PET-MAD, first guess at the structure, which DFT may not use (10 atoms): 24 s on 4 vCPUs (AMD EPYC).", "r²SCAN+rVV10 single point (10 atoms, 3×3×3 k-mesh, spin-polarised): 18 s on 4 vCPUs (Intel Xeon).", "r²SCAN+rVV10 single point (10 atoms, 5×5×5 k-mesh): 10 s on 16 vCPUs (Intel Xeon).", "r²SCAN+rVV10 relaxation (10 atoms, 3×3×3 k-mesh, 5 steps): 8 s on 16 vCPUs (Intel Xeon).", "r²SCAN+rVV10 single point with band energies, 2 runs (10 atoms, 3×3×3 k-mesh): 6 s (bands at 85 k-points) and 6 s (bands at 44 k-points) on 16 vCPUs.", "Together these used 11 vCPU-minutes."]}}